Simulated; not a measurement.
{"formula": "AuCrSe4", "space_group": "P2/m", "property": "lattice thermal conductivity", "of": {"temperature_K": 600}, "method": {"name": "the phonons' Boltzmann equation with three-phonon, four-phonon and isotope scattering but none by spins, and wave-like tunnelling between branches, on forces from r²SCAN", "program": "The DFT code, phono3py 4.13 and FourPhonon 1.3, with our own scripts for the force constants", "known_error": "In our test of r²SCAN near 300 K on 44 crystals that are bonded in three dimensions, it lay typically 13% above single crystals' measured values and 50% above polycrystals', and one in ten was off by a factor of 2. None of those was a metal or a magnet, or held hydrogen."}, "notes": ["The crystal is taken as perfectly ordered, and any mixing of its elements on one kind of site, as in a solid solution, would usually lower the conductivity, and greatly if their masses differ widely.", "The conductivity is a mean over directions, for the perfect lattice as it is at 0 K, whether or not that survives to this temperature.", "The force constants were fitted to the forces in 118 randomly displaced supercells, without the long-range forces of Born charges, for which the crystal's gap in r²SCAN is too narrow.", "The forces are those of the antiferromagnetic state that was calculated, at 0 K. Heat that the spins carry is left out, and so is their scattering of phonons. That scattering would lower the lattice's part, above all where the spins are disordered. In our test at 300 K, MnF₂, MnO and MnTe, and NiO and Fe₂O₃ with a U, came out at 0.7 to 1.4 times their measured conductivities, but Cr₂O₃ at 3.4 times.", "The strongest bonds set the cubic forces' share, which says little of a loosely held atom.", "The carriers' medians are weighted by the heat that each mode carries, and that of the free path needn't be the product of the other two. These medians follow whichever modes still carry the heat, so more scattering can raise them.", "The carriers' speed along a direction is only its part that way, and the figures that name no direction are of the mean.", "Branches are counted from the lowest at each wavevector.", "The phonons' mesh has 1,989 wavevectors, and a listed mode's share of the heat is that of all its equivalent wavevectors together. The modes nearest Γ also stand for the longer waves that the mesh misses, so their shares, and those of the lowest frequencies, depend on the mesh.", "Tunnelling between branches is in the conductivity, and is left out of the shares of the heat and of the medians.", "The grains' walls are taken to scatter every phonon. The values by axis within one grain include tunnelling.", "An element's sites are numbered in the order in which the structure lists them.", "The heat capacity and the diffusivity too are the vibrations' alone.", "Wavevectors q are in the reciprocal axes of the conventional cell.", "The values leave out spin–orbit coupling.", "The remaining notes are on the crystal's structure and ground state.", "r²SCAN can choose the wrong magnetic order, or give one to a crystal that really has none."], "caution": "The crystal's structure or ground state is in some doubt; see the notes after the results.", "values": {"conductivity_W_per_m_K": 5.5, "conductivity_by_axis_W_per_m_K": {"a": 2.5, "b": 11, "c": 3.3}, "isotopically_pure_conductivity_W_per_m_K": 5.6, "conductivity_in_100_nm_grains_W_per_m_K": 4.0, "conductivity_by_axis_within_one_100_nm_grain_W_per_m_K": {"a": 1.6, "b": 8.0, "c": 2.3}, "frequency_below_which_heat_is_carried_in_100_nm_grains_cm-1": {"50%": 60, "90%": 104}, "percent_of_heat_by_the_lowest_three_branches_in_100_nm_grains": 71, "lattice_thermal_diffusivity_mm2_per_s": 3.1, "isochoric_heat_capacity_MJ_per_m3_K": 1.8, "heat_carriers": {"median_free_path_nm": 29, "median_speed_km_per_s": 1.8, "median_lifetime_ps": 16, "percent_of_heat_capacity_that_carries_half_the_heat": 3.6}, "heat_carriers_along_the_best_direction": {"median_speed_km_per_s": 1.7, "median_lifetime_ps": 15, "percent_of_heat_capacity_that_carries_half_the_heat": 3.0}, "heat_carriers_along_the_worst_direction": {"median_speed_km_per_s": 1.1, "median_lifetime_ps": 24, "percent_of_heat_capacity_that_carries_half_the_heat": 0.79}, "frequency_below_which_heat_is_carried_cm-1": {"50%": 52, "90%": 97}, "percent_of_heat_by_frequency_cm-1": {"0 to 20": 10, "20 to 40": 24, "40 to 60": 25, "60 to 80": 20, "80 to 100": 12, "100 to 120": 5, "over 120": 4}, "percent_of_heat_by_branch": {"1": 21, "2": 30, "3": 27, "4": 6, "5": 6, "6": 5, "7 to 18": 5}, "modes_that_carry_the_most_heat": [{"branch": 3, "at": "q = (0, 1/17, 0)", "equivalent_wavevectors": 2, "frequency_cm-1": 23, "speed_km_per_s": 4.3, "lifetime_ps": 79, "percent_of_heat": 1.6}, {"branch": 3, "at": "q = (0, 1/17, 1/9)", "equivalent_wavevectors": 4, "frequency_cm-1": 28, "speed_km_per_s": 3.9, "lifetime_ps": 41, "percent_of_heat": 1.2}, {"branch": 3, "at": "q = (1/13, 0, 0)", "equivalent_wavevectors": 2, "frequency_cm-1": 16, "speed_km_per_s": 3.1, "lifetime_ps": 120, "percent_of_heat": 1.2}, {"branch": 2, "at": "q = (0, 0, 1/9)", "equivalent_wavevectors": 2, "frequency_cm-1": 11, "speed_km_per_s": 2.2, "lifetime_ps": 160, "percent_of_heat": 0.9}, {"branch": 1, "at": "q = (1/13, 1/17, 0)", "equivalent_wavevectors": 4, "frequency_cm-1": 14, "speed_km_per_s": 2.1, "lifetime_ps": 100, "percent_of_heat": 0.9}, {"branch": 3, "at": "q = (0, 0, 1/9)", "equivalent_wavevectors": 2, "frequency_cm-1": 16, "speed_km_per_s": 3.1, "lifetime_ps": 76, "percent_of_heat": 0.8}, {"branch": 2, "at": "q = (1/13, 1/17, 0)", "equivalent_wavevectors": 4, "frequency_cm-1": 17, "speed_km_per_s": 2.3, "lifetime_ps": 74, "percent_of_heat": 0.7}, {"branch": 3, "at": "q = (1/13, 1/17, 0)", "equivalent_wavevectors": 4, "frequency_cm-1": 27, "speed_km_per_s": 3.8, "lifetime_ps": 26, "percent_of_heat": 0.7}], "heat_capacity_weighted_anharmonic_linewidth_percent_of_frequency": 1.7, "cubic_forces_at_classical_thermal_displacements_percent_of_harmonic": 25, "four_phonon_percent_of_heat_carrying_phonons_scattering": 10, "tunnelling_percent_of_conductivity": 1}, "structure": {"cell": {"a": 5.088, "b": 3.716, "c": 7.206, "beta": 91.69}, "sites": [["Au", "1a", 0, 0, 0], ["Cr", "1f", 0, 0.5, 0.5], ["Se", "2m", 0.3089, 0, 0.3961], ["Se", "2n", 0.2089, 0.5, 0.8244]], "relaxed_in": "r²SCAN", "starting_structure": "a calculated one, made by putting other elements into a structure from the Materials Project or the Crystallography Open Database and relaxing it with the learned potential PET-OMat"}, "ground_state": {"method": "r²SCAN", "program": "dft", "energy_above_hull_meV_per_atom": 0, "magnetic_order": "antiferromagnetic"}, "notes_on_the_results": {"notes": ["The conductivity would be 14% higher without four-phonon scattering, and 5% lower in the relaxation-time approximation.", "Our own correction for the longest sound waves, which phono3py's mesh samples poorly, gives 6% of the conductivity.", "By the fitted force constants, the lowest optical mode at Γ is 66 cm⁻¹, moving the atoms mostly along b, with 61% of its kinetic energy on Se (51% on Se1), 28% on Au and 11% on Cr; and the lowest mode of the waves that double the cell, at q = (1/2, 0, 1/2), is 28 cm⁻¹, moving the atoms mostly along a, with 55% of its kinetic energy on Au and 45% on Se (32% on Se2 and 14% on Se1). Under 40 cm⁻¹ the fit can be off by tens of cm⁻¹, and can hide a weak instability. A mode can be low because its atoms are heavy, so these shares needn't show which atom is held most loosely.", "A separate calculation of its harmonic spectrum, by frozen waves, found no imaginary mode at its own wavevectors.", "The remaining notes are on the crystal's structure and ground state.", "Calculated moments can open a gap as narrow as this crystal's in one that is really a metal, as r²SCAN's do in TaSe₂, though a real gap may also be wider."]}, "run_times": {"this_property": ["Drawing of randomly displaced supercells: 1 s on 4 vCPUs (AMD EPYC).", "r²SCAN single point, 122 runs (spin-polarised): from 39 s (36 atoms, 21 k-points) to 3.4 min (60 atoms, 32 k-points) on 16 vCPUs, summing to 3.2 h.", "phono3py and FourPhonon, phonon Boltzmann transport with three-phonon scattering and randomly sampled four-phonon processes, after a fit of force constants to given forces (6 atoms, 1,989 three-phonon q-points): 6.8 min on 16 vCPUs (AMD EPYC).", "Together these used 53 vCPU-hours."]}}